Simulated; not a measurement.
{"formula": "Zr(NH3)F4", "space_group": "P-1", "property": "lattice thermal conductivity", "of": {"temperature_K": 300}, "method": {"name": "the phonons' Boltzmann equation with three-phonon, four-phonon and isotope scattering, and wave-like tunnelling between branches, on forces from r²SCAN+rVV10", "program": "The DFT code, phono3py 4.13 and FourPhonon 1.3, with our own scripts for the force constants", "known_error": "In our tests near 300 K, some in PBEsol, crystals that were too anharmonic for this method or had imaginary modes came out at 0.3 to 4 times the measured value."}, "notes": ["The crystal is taken as perfectly ordered, and any mixing of its elements on one kind of site, as in a solid solution, would usually lower the conductivity, and greatly if their masses differ widely.", "An element's sites are numbered in the order in which the structure lists them.", "Wavevectors q are in the reciprocal axes of the conventional cell.", "The remaining notes are on the crystal's structure and ground state.", "The gap in r²SCAN+rVV10 is typically 20 to 30% too narrow, by our tests."], "caution": "Some of these results are doubtful; see the notes after them.", "structure": {"cell": {"a": 5.957, "b": 7.935, "c": 8.532, "alpha": 106.66, "beta": 104.86, "gamma": 106.31}, "sites": [["Zr", "2i", 0.2171, 0.2888, 0.3714], ["Zr", "2i", 0.2412, 0.7856, 0.3365], ["N", "2i", 0.17, 0.3559, 0.8722], ["N", "2i", 0.2009, 0.8551, 0.821], ["H", "2i", 0.1917, 0.29, 0.9585], ["H", "2i", 0.2142, 0.8865, 0.948], ["H", "2i", 0.2169, 0.4961, 0.9448], ["H", "2i", 0.3008, 0.7722, 0.796], ["H", "2i", 0.2944, 0.3458, 0.8109], ["H", "2i", 0.2919, 0.9774, 0.8097], ["F", "2i", 0.01, 0.7053, 0.4751], ["F", "2i", 0.0912, 0.9949, 0.342], ["F", "2i", 0.1418, 0.4835, 0.2624], ["F", "2i", 0.2485, 0.1699, 0.1448], ["F", "2i", 0.2889, 0.7434, 0.1099], ["F", "2i", 0.3936, 0.5733, 0.5839], ["F", "2i", 0.4239, 0.2676, 0.6053], ["F", "2i", 0.453, 0.951, 0.6108]], "relaxed_in": "r²SCAN+rVV10", "starting_structure": "a calculated one from the Materials Project"}, "values": {"conductivity_W_per_m_K": null}, "ground_state": {"method": "r²SCAN+rVV10", "program": "dft", "energy_above_hull_meV_per_atom": 0, "magnetic_order": "none"}, "notes_on_the_results": {"notes": ["The conductivity isn't settled, since the calculation gives its phonons a mean width of 72.2% of their frequencies, counting none as over 100%, which is too wide for the method, whose limit is 8%. That width may be the method's error, since the crystal has stiff bonds, with phonons up to 3572 cm⁻¹, and where such bonds swing, as in a molecular ion, this method can overstate four-phonon scattering. Without four-phonon scattering, whose calculated rates are unsure once they are so high, the mean width would be 6.4%. The fitted force constants give no imaginary phonon.", "The mesh of phonons is too coarse for it. Much of the heat would pass by tunnelling between modes, which this method overestimates in a crystal of weakly bound layers, chains or molecules. The solution itself came to 1.38 W/(m K), as a mean over directions. That and the figures below may be far off, and count as no values. In our tests, crystals that were too anharmonic mostly came out at 0.4 to 0.9 times their measured conductivities, but CuI at 4 times. The force constants were fitted to the forces in 142 randomly displaced supercells, with Born charges found by perturbation theory with r²SCAN.", "By direction, the solution came to 1.31 W/(m K) along a, 1.62 along b and 1.69 along c, and its principal values are 0.62, 1.61 and 1.92. The lowest lies 22° from the normal to b and c. The lowest isn't settled, since much of it is tunnelling between modes, which this method overestimates across weakly bound layers or chains.", "The heat capacity is 2.70 MJ/(m³ K). In displacements as large as classical thermal motion's, the cubic forces are 16% of the harmonic ones. The strongest bonds set that figure, which says little of a loosely held atom. Over all the modes, most of which carry little heat, the phonons' widths are on average 72.2% of their frequencies, and would be 6.4% without four-phonon scattering. Four-phonon collisions make 68% of the scattering of those that carry the heat.", "Half of the heat is carried by phonons below 413 cm⁻¹, and nine tenths below 539, in a spectrum that reaches 3572 and whose widest gap runs from 1666 to 3385. Half is carried by free paths of over 0.27 nm, in modes that hold 0.90% of the heat capacity. Half is carried by phonons that are faster than 2.2 km/s, and half by those that live longer than 0.17 ps. These medians follow whichever modes still carry the heat, so more scattering can raise them.", "By frequency, in steps of 100 cm⁻¹ from zero, the shares of the heat are 30, 0, 5, 12, 24 and 28%. By branch, counted from the lowest at each wavevector, the first 6 carry 23, 3, 3, 1, 0 and 0%, and the other 102 together 70%.", "These are the 8 modes with the largest shares of the heat on this mesh of 125 wavevectors, each with its number of equivalent wavevectors, its frequency, speed and lifetime, and their joint share: branch 1 at q = (0, 1/5, −1/5), ×2, 26 cm⁻¹, 3.0 km/s, 1.7 ps, 17.8%; branch 68 at q = (0, 1/5, −1/5), ×2, 460 cm⁻¹, 4.8 km/s, 0.15 ps, 1.8%; branch 70 at q = (0, 1/5, 0), ×2, 492 cm⁻¹, 4.3 km/s, 0.20 ps, 1.8%; branch 1 at q = (0, 0, 1/5), ×2, 16 cm⁻¹, 1.7 km/s, 0.59 ps, 1.8%; branch 72 at q = (1/5, −1/5, 1/5), ×2, 534 cm⁻¹, 4.1 km/s, 0.20 ps, 1.6%; branch 3 at q = (1/5, −1/5, 0), ×2, 53 cm⁻¹, 3.6 km/s, 0.08 ps, 1.5%; branch 1 at q = (0, 1/5, 0), ×2, 21 cm⁻¹, 2.3 km/s, 0.23 ps, 1.3%; branch 72 at q = (0, 1/5, 0), ×2, 539 cm⁻¹, 3.5 km/s, 0.21 ps, 1.1%. The modes nearest Γ also stand for the longer waves that the mesh misses, so their shares, and those of the lowest frequencies, depend on the mesh. The four-phonon rates are sampled at random, so the lifetime and share of a mode that is scattered mostly that way can be far off.", "It would be 47% higher without four-phonon scattering, the same with one isotope of each element, and the same by relaxation times. Tunnelling between modes gives 98% of it, or 1.4 W/(m K), which is left out of the shares of the heat above. In grains of 100 nm, whose walls scatter every phonon, it is 1.38 W/(m K), or 100% as much. That includes 1.4 W/(m K) of tunnelling, which was calculated again with the walls' scattering added to the modes' widths. Of the heat in those grains, tunnelling aside, half is carried below 415 cm⁻¹ and nine tenths below 539, and the lowest three branches carry 28%. Tunnelling isn't calculated again for the mean values without four-phonon scattering and with one isotope of each element, but is held at 1.4 W/(m K).", "By the fitted force constants, the lowest optical mode at Γ is 86 cm⁻¹, with 38% of its kinetic energy on Zr (20% on Zr1 and 18% on Zr2), 35% on F (11% on F5) and 19% on N (12% on N1); and the lowest mode of the waves that double the cell, at q = (0, 0, 1/2), is 28 cm⁻¹, moving the atoms mostly along a, with 51% of its kinetic energy on Zr (26% on Zr1 and 25% on Zr2) and 41% on F. Under 40 cm⁻¹ the fit can be off by tens of cm⁻¹, and can hide a weak instability. A mode can be low because its atoms are heavy, so these shares needn't show which atom is held most loosely.", "At 300 K its phonons are strongly damped. Heat then also shifts their frequencies, which is left out, and can change the value by a third or more. The widths and the four-phonon share may be too high, and the conductivity too low, since the crystal has stiff bonds, with phonons up to 3572 cm⁻¹, and where such bonds swing, as in a molecular ion, this method can overstate four-phonon scattering. Hydrogen's zero-point motion is large, and its effect on the force constants is left out. In our test, r²SCAN gave LiH 1.5 times its measured conductivity, and NaH 3 times a pressed pellet's.", "In its harmonic spectrum, by frozen waves, a mode at Γ or on the zone's boundary is too soft, beside the calculation's noise, to be sure of its frequency or that it's real."]}, "run_times": {"this_property": ["Drawing of randomly displaced supercells: 9 s on 4 vCPUs (Intel Xeon).", "r²SCAN+rVV10 single point, 146 runs: from 5 s (108 atoms, 4 k-points) to 61 s (180 atoms, 4 k-points) on 16 vCPUs, summing to 50 min.", "r²SCAN DFPT permittivity and Born charges with their ground state (36 atoms, 36 k-points, further k-points of its own for the field's response): 30 s on 16 vCPUs (Intel Xeon).", "phono3py and FourPhonon, phonon Boltzmann transport with three-phonon scattering and randomly sampled four-phonon processes, after a fit of force constants to given forces (36 atoms, 125 three-phonon q-points): 37 min on 32 vCPUs (AMD EPYC).", "Together these used 33 vCPU-hours."]}}